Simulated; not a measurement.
{"material": "amorphous Sn₅₂Zn₄₈ oxide", "family": "amorphous oxide semiconductors", "design": {"base": "Sn", "second": "Zn", "second_percent": 48, "third": null, "third_percent": 0, "fourth": null, "fourth_percent": 0}, "nominal_atomic_percent": {"O": 60.32, "Sn": 20.63, "Zn": 19.05}, "method": "One cell of this glass, which learned potentials quenched from the melt and DFT then relaxed. One cell's values scatter about the glass's. Springs kept the hot anions from pairing. So fast a quench leaves more disorder than a real glass has, and the composition may really crystallise or unmix. VASP then calculated the cells in r²SCAN+rVV10 at one k-point, without spin. A cell counts as relaxed if no force is over 0.15 eV/Å. A learned potential proposes how the ions follow a strain or a field, and directions in which it slides are pinned. That can leave one cell's modulus a fifth too high. The moduli are Voigt's averages, an upper bound. Neighbours are counted within 1.32 times the cation's usual distance to its three nearest anions, and their means are over the cations. The mean bond length averages each kind of bond's median. The formation energy is from the elements' crystals and molecules, whose runs had their own cutoff and k-meshes, with no correction. The electrons' responses are plain r²SCAN's. The spectrum is of independent electrons on a finer mesh, with the empty bands raised by HSE06's shift. Tauc's line is fitted where α is 30,000 to 200,000 per cm, and no gap is given where it ends well below the cells' lowest transitions. The index is at 633 nm, from ε∞ in a finite field, with that spectrum's dispersion.", "check_against_measurements": {"summary": "Against measurements on dense films and bulk glasses of oxides and oxynitrides, this method's mean error, and its root-mean-square error in a change, were: density 1% low and 5% (45 cases); Young's modulus 18% low and 21% (29 cases); index 1% high and 3% (34 cases); dielectric constant κ 3% low and 37% (76 cases); Tauc gap 13% low and 23% (31 cases, and 1 with no value). Over amorphous materials of all sorts, they were 1% high and 2% for 50 bond lengths, and 1% high and 13% for 53 coordination numbers. No formation energy or thermal conductivity was compared.", "properties": {"density": {"bar": "met", "least_change_taken_as_resolved": "12%"}, "Young's modulus": {"bar": "missed, with an error in a change of 21% (23% among films), against a bar of 11% and 64% for predicting no change", "least_change_taken_as_resolved": "26%"}, "refractive index": {"bar": "missed, with an error in a change of 4.1% among films, against a bar of 3.5% and 19% for predicting no change", "least_change_taken_as_resolved": "7%"}, "dielectric constant κ": {"bar": "missed, with an error in a change of 37% (45% among films), against a bar of 15% and 90% for predicting no change", "least_change_taken_as_resolved": "57%"}, "mean bond length": {"bar": "missed, with an error in a change of 2.7% among films, against a bar of 2% and 22% for predicting no change", "least_change_taken_as_resolved": "4%"}, "mean coordination number": {"bar": "missed, with an error in a change of 13% (15% among films), against a bar of 10% and 69% for predicting no change", "least_change_taken_as_resolved": "17%"}}}, "atoms_in_the_cell": {"O": 61, "Sn": 21, "Zn": 19}, "density_g_per_cm3": 6.242, "youngs_modulus_gpa": 133.829, "mean_coordination": 5.225, "mean_bond_length_angstrom": 2.041, "formation_energy_ev_per_atom": -1.709, "bulk_modulus_gpa": 120.548, "shear_modulus_gpa": 50.887, "failures": [], "structure_from_the_learned_potential": {"cubic_cell_side_angstrom": 10.8, "positions_angstrom": {"O": [[6.481, 3.216, 8.355], [1.834, 0.218, 2.487], [4.778, 3.44, 5.761], [8.002, 10.536, 1.747], [3.281, 7.562, 5.557], [5.018, 4.572, 0.723], [9.256, 5.082, 7.592], [4.104, 6.949, 1.944], [2.089, 3.929, 0.155], [9.848, 0.09, 4.056], [10.677, 1.344, 0.904], [1.226, 4.781, 7.677], [7.129, 4.214, 2.461], [8.434, 0.672, 9.905], [0.892, 1.73, 6.363], [0.773, 7.462, 7.513], [3.365, 6.306, 7.808], [2.034, 8.746, 1.137], [10.328, 9.267, 0.107], [7.56, 6.988, 2.118], [2.207, 6.711, 10.485], [7.638, 8.934, 10.459], [3.525, 1.502, 8.361], [1.544, 5.735, 2.455], [7.356, 4.857, 5.2], [9.595, 4.838, 3.005], [3.18, 1.174, 4.494], [4.005, 1.814, 1.295], [0.171, 6.324, 5.255], [6.719, 1.837, 0.63], [1.087, 9.841, 5.001], [8.701, 2.104, 2.787], [7.096, 9.562, 4.362], [4.343, 4.042, 3.176], [8.284, 10.467, 7.533], [3.496, 9.072, 9.29], [6.27, 6.04, 7.861], [5.62, 8.885, 7.2], [0.302, 10.126, 8.441], [9.306, 3.558, 0.225], [7.591, 1.933, 5.13], [5.364, 7.1, 10.324], [10.28, 8.114, 2.575], [0.639, 2.544, 8.878], [3.981, 3.948, 9.132], [1.215, 2.805, 3.513], [5.886, 0.291, 9.33], [10.039, 6.309, 0.35], [8.892, 2.619, 7.944], [5.667, 6.831, 4.822], [5.766, 1.283, 3.232], [2.727, 10.172, 7.137], [8.79, 7.988, 5.491], [2.287, 4.774, 5.053], [7.51, 5.425, 10.333], [4.158, 9.545, 3.871], [10.088, 3.669, 5.265], [2.076, 0.602, 10.178], [8.8, 7.852, 8.39], [5.747, 0.795, 6.844], [4.816, 9.819, 1.123]], "Sn": [[4.95, 7.08, 6.772], [0.583, 4.69, 3.94], [4.507, 10.436, 8.048], [1.551, 0.887, 8.134], [10.603, 3.327, 7.174], [8.745, 1.686, 0.853], [6.513, 10.526, 0.315], [9.265, 9.677, 9.17], [1.003, 10.499, 0.757], [7.33, 1.343, 8.112], [9.731, 6.9, 6.877], [0.737, 7.166, 1.287], [1.918, 6.254, 6.328], [8.38, 3.567, 4.127], [7.904, 0.449, 3.729], [2.398, 5.107, 9.299], [5.564, 2.989, 1.879], [0.952, 0.941, 4.316], [8.605, 5.301, 1.302], [3.893, 0.317, 2.708], [3.793, 8.129, 0.239]], "Zn": [[5.502, 4.848, 4.543], [4.234, 7.674, 3.69], [5.545, 1.727, 5.167], [10.336, 8.944, 4.327], [2.909, 9.603, 5.294], [7.361, 9.387, 6.267], [3.148, 3.116, 4.504], [3.228, 4.977, 1.715], [1.792, 8.784, 8.387], [4.566, 2.97, 7.571], [7.268, 4.506, 7.046], [5.874, 6.31, 1.31], [5.618, 4.914, 9.636], [7.166, 7.251, 9.405], [0.474, 2.955, 0.013], [8.534, 4.113, 9.273], [8.789, 8.605, 1.383], [3.29, 2.247, 10.332], [7.44, 7.549, 4.053]]}}, "structure_relaxed_by_dft": {"cubic_cell_side_angstrom": 10.781, "positions_angstrom": {"O": [[6.473, 3.204, 8.338], [1.837, 0.228, 2.49], [4.778, 3.458, 5.754], [7.986, 10.518, 1.753], [3.267, 7.558, 5.538], [5.008, 4.56, 0.713], [9.234, 5.057, 7.573], [4.089, 6.924, 1.942], [2.081, 3.938, 0.159], [9.82, 0.085, 4.059], [10.663, 1.338, 0.909], [1.224, 4.77, 7.65], [7.12, 4.203, 2.45], [8.431, 0.671, 9.89], [0.889, 1.716, 6.35], [0.764, 7.445, 7.51], [3.354, 6.304, 7.795], [2.041, 8.739, 1.153], [10.321, 9.245, 0.116], [7.551, 6.972, 2.114], [2.185, 6.724, 10.447], [7.617, 8.92, 10.443], [3.524, 1.502, 8.335], [1.526, 5.737, 2.444], [7.358, 4.878, 5.176], [9.585, 4.825, 2.986], [3.2, 1.165, 4.508], [4.0, 1.806, 1.288], [0.162, 6.322, 5.238], [6.708, 1.837, 0.625], [1.092, 9.815, 4.988], [8.689, 2.099, 2.79], [7.076, 9.541, 4.351], [4.334, 4.029, 3.167], [8.277, 10.438, 7.519], [3.506, 9.057, 9.285], [6.255, 6.027, 7.84], [5.613, 8.859, 7.206], [0.301, 10.106, 8.441], [9.292, 3.55, 0.231], [7.575, 1.946, 5.141], [5.358, 7.08, 10.313], [10.256, 8.091, 2.584], [0.648, 2.542, 8.865], [3.964, 3.95, 9.108], [1.219, 2.8, 3.508], [5.883, 0.294, 9.312], [10.026, 6.3, 0.334], [8.892, 2.59, 7.93], [5.658, 6.828, 4.818], [5.77, 1.284, 3.223], [2.719, 10.141, 7.135], [8.767, 7.967, 5.49], [2.293, 4.783, 5.034], [7.502, 5.416, 10.306], [4.167, 9.519, 3.852], [10.079, 3.658, 5.249], [2.088, 0.597, 10.16], [8.787, 7.83, 8.384], [5.746, 0.772, 6.819], [4.802, 9.807, 1.121]], "Sn": [[4.937, 7.068, 6.756], [0.583, 4.69, 3.927], [4.503, 10.416, 8.035], [1.553, 0.879, 8.121], [10.588, 3.315, 7.16], [8.733, 1.678, 0.858], [6.5, 10.513, 0.317], [9.247, 9.656, 9.164], [1.012, 10.486, 0.757], [7.322, 1.334, 8.084], [9.709, 6.879, 6.874], [0.728, 7.173, 1.276], [1.91, 6.255, 6.312], [8.368, 3.568, 4.118], [7.877, 0.456, 3.737], [2.383, 5.107, 9.28], [5.555, 2.987, 1.867], [0.936, 0.936, 4.311], [8.592, 5.295, 1.288], [3.895, 0.317, 2.706], [3.792, 8.115, 0.246]], "Zn": [[5.492, 4.855, 4.518], [4.197, 7.645, 3.686], [5.507, 1.726, 5.16], [10.314, 8.913, 4.342], [2.924, 9.608, 5.285], [7.346, 9.357, 6.257], [3.135, 3.113, 4.495], [3.211, 4.963, 1.714], [1.792, 8.751, 8.401], [4.554, 2.975, 7.554], [7.236, 4.494, 7.016], [5.864, 6.284, 1.32], [5.604, 4.922, 9.614], [7.149, 7.241, 9.382], [0.47, 2.959, 0.024], [8.519, 4.093, 9.251], [8.764, 8.598, 1.395], [3.296, 2.253, 10.309], [7.426, 7.529, 4.043]]}}, "run_times": ["melt and quench on the learned potential PET-MAD-S 1.6, 3 runs (101 atoms): 8,830 to 10,405 s each on 4 vCPUs (AMD EPYC).", "r²SCAN+rVV10 relaxation in VASP, 6 runs (98 to 101 atoms): 777 to 1,777 s each on 16 vCPUs (AMD EPYC, Intel Xeon).", "r²SCAN response to a field in VASP, 4 runs (98 to 101 atoms): 1,557 to 4,742 s each on 16 vCPUs (AMD EPYC, Intel Xeon).", "r²SCAN+rVV10 force constants in VASP, 4 runs (98 to 101 atoms): 1,703 to 3,059 s each on 16 vCPUs (AMD EPYC).", "r²SCAN+rVV10 elastic constants in VASP, 6 runs (98 to 101 atoms): 2,300 to 4,929 s each on 16 vCPUs (AMD EPYC, Intel Xeon).", "HSE06 levels in VASP, 4 runs (98 to 101 atoms): 225 to 422 s each on 16 vCPUs (AMD EPYC, Intel Xeon).", "r²SCAN optical spectrum in VASP, 4 runs (98 to 101 atoms): 1,175 to 1,969 s each on 16 vCPUs (AMD EPYC, Intel Xeon).", "melt and quench on the learned potential PET-MAD-S 1.6 (with VASP's single points, to correct its pressure), 3 runs (98 to 101 atoms): 1,835 to 6,668 s each on 16 vCPUs (AMD EPYC, Intel Xeon)."]}